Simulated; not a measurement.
{"formula": "LaMnInS3", "space_group": "P2_1/m", "property": "orbital make-up of the electronic states", "method": {"name": "r²SCAN+rVV10, with Löwdin's projections of the states", "program": "our DFT code", "known_error": "In our tests on 61 crystals, our DFT code and VASP agreed within 0.05 eV on a centre and 1 point on a share nine times in ten, but another choice of orbitals often changes a share by 10 to 60% of itself, and typically moves a centre by 0.1 eV, or by 0.3 for an early metal's d and 0.7 for a metal's p."}, "notes": ["Our DFT code projects the states on free atoms' orbitals, made orthogonal by Löwdin's method, and our own script averages over energy, so counts and shares are approximate.", "A shell's centre is the mean energy of the middle 80% of its filled states, over all its element's atoms, and its marks are the means around their 10% and 90% points. Its count includes its share of the bonds, so a formally empty shell has one too.", "Energies are from the valence-band top, and states are counted down to −12 eV, or −17 for La 5d, In 5s, In 5p and S 3p. A shell may have gaps between its marks, so its centre is a mean and needn't be a level. Weight in a distant band can pull a mark far out, and the centre too.", "The shares of the highest filled and the lowest empty state are means over any states that are degenerate with them. Those within 0.3 eV can differ, since a flatter band nearby can outweigh that state.", "The rest of the states lies in shells that aren't named, such as most elements' outer s, or in no orbital, as between the atoms. Most metals' empty p shells aren't projected on, so their neighbours' counts and shares take in part of that weight.", "The d shell of La is wide enough to take in part of the neighbours' states, so its weight in the filled states can be too high.", "The f shell of La is empty in the free atom, so its count is mixed in from other states, and its weight in the filled states depends much on the projection.", "r²SCAN puts the empty f levels of La too low, so their share of the lowest empty states can be too high.", "These states are calculated without spin–orbit coupling, which would split In 5p.", "The remaining notes are on the crystal's structure and ground state.", "A non-collinear magnetic order, of which none was calculated, may be lower.", "Without a U, the gap in r²SCAN+rVV10 of a compound with moments on an open d shell can be several times too narrow.", "r²SCAN+rVV10 can choose the wrong magnetic order, or give one to a crystal that really has none."], "values": {"filled_shells": {"La 5d": {"electrons_per_atom": 1.8, "centre_eV": null, "lower_mark_eV": null, "upper_mark_eV": -1.4}, "La 4f": {"electrons_per_atom": 0.2, "centre_eV": -1.89, "lower_mark_eV": -3.7, "upper_mark_eV": -0.6}, "Mn 3d": {"electrons_per_atom": 5.3, "centre_eV": -2.82, "lower_mark_eV": -4.4, "upper_mark_eV": -0.9}, "In 5s": {"electrons_per_atom": 1.7, "centre_eV": -3.01, "lower_mark_eV": -5.6, "upper_mark_eV": -0.5}, "In 5p": {"electrons_per_atom": 1.1, "centre_eV": null, "lower_mark_eV": null, "upper_mark_eV": -0.8}, "S 3p": {"electrons_per_atom": 4.8, "centre_eV": -2.78, "lower_mark_eV": -4.8, "upper_mark_eV": -1.0}}, "shares_within_0.3_eV_of_the_valence_band_top_percent": {"S 3p": 44, "Mn 3d": 24, "In 5s": 17, "In 5p": 6, "La 5d": 3, "La 4f": 1, "the rest": 4}, "shares_within_0.3_eV_of_the_conduction_band_bottom_percent": {"Mn 3d": 31, "La 5d": 24, "In 5p": 20, "La 4f": 7, "S 3p": 7, "In 5s": 2, "the rest": 9}, "shares_of_the_highest_filled_state_percent": {"S 3p": 50, "Mn 3d": 26, "In 5s": 9, "In 5p": 6, "La 5d": 3, "La 4f": 2, "the rest": 4}, "shares_of_the_lowest_empty_state_percent": {"Mn 3d": 31, "La 5d": 26, "In 5p": 21, "La 4f": 7, "S 3p": 6, "In 5s": 3, "the rest": 7}}, "structure": {"cell": {"a": 7.469, "b": 4.126, "c": 9.74, "beta": 99.37}, "sites": [["La", "2e", 0.2326, 0.25, 0.4197], ["Mn", "2e", 0.983, 0.25, 0.8862], ["In", "2e", 0.5755, 0.25, 0.1546], ["S", "2e", 0.039, 0.25, 0.655], ["S", "2e", 0.1834, 0.25, 0.0997], ["S", "2e", 0.5202, 0.25, 0.6581]], "relaxed_in": "r²SCAN+rVV10", "starting_structure": "a calculated one from the Open Quantum Materials Database"}, "ground_state": {"method": "r²SCAN+rVV10", "program": "our DFT code", "energy_above_hull_meV_per_atom": 66, "magnetic_order": "antiferromagnetic"}, "notes_on_the_results": {"notes": ["Part of La 5d lies far down, among the s bands, which pull its lower mark down to −12.2 eV, and can pull its centre too, which comes out at −3.97 eV, so neither is given as a value.", "Part of In 5p lies far down, among the s bands, which pull its lower mark down to −12.5 eV, and can pull its centre too, which comes out at −3.92 eV, so neither is given as a value."]}, "run_times": {"this_property": ["Our DFT code, r²SCAN+rVV10 single point with density of states (12 atoms, 72 k-points, 672-point k-mesh for the density of states, spin-polarised): 2.0 min on 16 vCPUs (AMD EPYC)."]}}